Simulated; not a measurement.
{"formula": "Sc8O2N", "space_group": "P-3m1", "property": "electric field gradients and quadrupole couplings", "method": {"name": "r²SCAN", "program": "dft", "known_error": "These runs use the DFT code's usual PAW data, as the ground state did."}, "notes": ["The gradients are for atoms at rest. Vzz is the tensor's principal value of largest size. A coupling is the size of eQVzz/h, for the isotope's tabulated quadrupole moment Q (Stone, IAEA, INDC(NDS)-0833, 2021). A site's number counts its element's sites in the structure's order.", "The gradients are those of the magnetic state, whose order, uneven filling of the orbitals or slight distortion can give a site a gradient or an asymmetry that the structure's symmetry forbids. Where it makes a site's atoms differ, the largest is given. An NQR line leaves out the hyperfine field of that order, which would split it."], "caution": "Some of these results are doubtful; see the notes after them.", "structure": {"cell": {"a": 6.661, "c": 5.47}, "sites": [["Sc", "2d", "1/3", "2/3", 0.2941], ["Sc", "6i", 0.1618, 0.8382, 0.7746], ["O", "2d", "1/3", "2/3", 0.6689], ["N", "1a", 0, 0, 0]], "relaxed_in": "r²SCAN", "starting_structure": "a calculated one from the Alexandria database"}, "values": {"sites": {"Sc1": {"Vzz_1e21_V_per_m2": -4.47, "asymmetry": 0.0, "Vzz_axis": "along c (towards a neighbouring O)", "isotope": "45Sc", "quadrupole_coupling_size_MHz": 23.8, "highest_NQR_line_MHz": 5.09}, "Sc2": {"Vzz_1e21_V_per_m2": -8.38, "asymmetry": 0.14, "Vzz_axis": "along its bonds to N and O", "isotope": "45Sc", "quadrupole_coupling_size_MHz": 44.6, "highest_NQR_line_MHz": 9.54}, "O": {"Vzz_1e21_V_per_m2": 0.52, "asymmetry": 0.0, "isotope": "17O", "quadrupole_coupling_size_MHz": 0.321, "highest_NQR_line_MHz": 0.096}, "N": {"Vzz_1e21_V_per_m2": -0.34, "asymmetry": 0.0, "isotope": "14N", "quadrupole_coupling_size_MHz": 0.17, "highest_NQR_line_MHz": 0.127}}}, "ground_state": {"method": "r²SCAN", "program": "dft", "energy_above_hull_meV_per_atom": 109, "magnetic_order": "antiferromagnetic", "kind_of_order_is_decided_in_this_method": false}, "notes_on_the_results": {"notes": ["At O and N, a coarser mesh of k-points may change the gradient by up to a quarter, or by 0.04 × 10²¹ V/m² where it is small.", "The remaining notes are on the crystal's structure and ground state.", "The magnetic order is undecided, since the lowest states are too close to rank with confidence. Only some starts reach its moments, and DFT often gives such a metal moments that the real one lacks, so this one's may not be real."]}, "run_times": {"this_property": ["r²SCAN single point with electric field gradients (22 atoms, 576 k-points, spin-polarised): 3.1 min on 16 vCPUs (Intel Xeon).", "r²SCAN single point with electric field gradients on a coarser k-mesh as a check (22 atoms, 288 k-points, spin-polarised): 47 s on 16 vCPUs (Intel Xeon).", "Together these used 62 vCPU-minutes."]}}